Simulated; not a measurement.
{"formula": "C20H14O2", "space_group": "P-1", "property": "Bader charges", "method": {"name": "r²SCAN+rVV10, with Bader's analysis of the density", "program": "our DFT code", "known_error": "In our tests on over 100 crystals, our DFT code's and VASP's mean charges of an element differed by 0.01 e in the median, and by about 0.3 e at most, in perchlorates, where our DFT code's match a calculation with all the electrons."}, "notes": ["Sites are numbered by element in the order of the structure's list, and are given only where an element's atoms differ by 0.05 e or more.", "A Bader charge is not an oxidation state: in a salt it's usually smaller, and in an alloy it also counts how the atoms share the space.", "Our own script averages the atoms' charges, and gives any maximum of the density on a bond between two like atoms of a non-metal or metalloid to those atoms.", "The remaining notes are on the crystal's structure and ground state.", "In a crystal of molecules, the gap in r²SCAN+rVV10 was typically 35 to 45% narrower than by G₀W₀ in our tests."], "structure": {"cell": {"a": 4.054, "b": 9.27, "c": 17.951, "alpha": 78.4, "beta": 84.47, "gamma": 77.08}, "sites": [["C", "2i", 0.0274, 0.1756, 0.3604], ["C", "2i", 0.0097, 0.9336, 0.682], ["C", "2i", 0.0279, 0.15, 0.7715], ["C", "2i", 0.0761, 0.0918, 0.2392], ["C", "2i", 0.0817, 0.978, 0.1959], ["C", "2i", 0.1119, 0.1638, 0.0762], ["C", "2i", 0.1433, 0.3018, 0.3265], ["C", "2i", 0.1252, 0.0691, 0.6474], ["C", "2i", 0.14, 0.1755, 0.6935], ["C", "2i", 0.1656, 0.2308, 0.2021], ["C", "2i", 0.1955, 0.2692, 0.1218], ["C", "2i", 0.2107, 0.3348, 0.2464], ["C", "2i", 0.236, 1.0015, 0.1161], ["C", "2i", 0.2293, 0.101, 0.5697], ["C", "2i", 0.2553, 0.3079, 0.6606], ["C", "2i", 0.2823, 0.4036, 0.0874], ["C", "2i", 0.3115, 0.4685, 0.2097], ["C", "2i", 0.3488, 0.502, 0.1315], ["C", "2i", 0.3406, 0.2316, 0.5388], ["C", "2i", 0.353, 0.3364, 0.5845], ["H", "2i", 0.0258, 0.2353, 0.8051], ["H", "2i", 0.03, 0.8426, 0.5788], ["H", "2i", 0.1652, 0.8156, 0.9261], ["H", "2i", 0.1179, 0.1534, 0.9685], ["H", "2i", 0.1777, 0.3816, 0.3603], ["H", "2i", 0.2262, 0.0212, 0.5333], ["H", "2i", 0.2636, 0.3876, 0.6967], ["H", "2i", 0.2985, 0.4323, 0.0258], ["H", "2i", 0.3713, 0.8704, 0.0403], ["H", "2i", 0.3545, 0.5455, 0.2441], ["H", "2i", 0.4251, 0.6055, 0.1037], ["H", "2i", 0.421, 0.2526, 0.4789], ["H", "2i", 0.4432, 0.4385, 0.5602], ["H", "2i", 0.5121, 0.9843, 0.1199], ["O", "2i", 0.1717, 0.8963, 0.075], ["O", "2i", 0.254, 0.1901, 0.0003]], "relaxed_in": "r²SCAN+rVV10", "starting_structure": "a measured one from the Crystallography Open Database"}, "values": {"mean_charges_e": {"C": 0.03, "H": 0.13, "O": -1.21}, "charges_of_unlike_sites_e": {"C1": -0.04, "C2": 0.01, "C3": -0.03, "C4": -0.01, "C5": -0.05, "C6": 0.52, "C7": -0.04, "C8": 0.0, "C9": 0.0, "C10": -0.02, "C11": -0.04, "C12": 0.0, "C13": 0.53, "C14": -0.04, "C15": -0.04, "C16": -0.03, "C17": -0.04, "C18": -0.03, "C19": -0.04, "C20": -0.03, "H1": 0.07, "H2": 0.04, "H3": 0.04, "H4": 0.64, "H5": 0.04, "H6": 0.03, "H7": 0.04, "H8": 0.07, "H9": 0.64, "H10": 0.04, "H11": 0.07, "H12": 0.04, "H13": 0.04, "H14": 0.04}, "mean_basin_volumes_Å3": {"C": 10.2, "H": 5.8, "O": 14.9}}, "ground_state": {"method": "r²SCAN+rVV10", "program": "our DFT code", "energy_above_hull_meV_per_atom": 155, "magnetic_order": "none"}, "notes_on_the_results": {"notes": ["The remaining notes are on the crystal's structure and ground state.", "Its volume ends 6% smaller than in the measured structure from which it began. The calculation leaves out thermal and zero-point expansion."]}, "run_times": {"this_property": ["Our DFT code, r²SCAN+rVV10 single point with Bader charges (72 atoms, 64 k-points): 59 s on 16 vCPUs (Intel Xeon)."]}}